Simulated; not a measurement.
{"formula": "Gd2O2BrCl", "space_group": "P4mm", "property": "electric field gradients and quadrupole couplings", "method": {"name": "r²SCAN+rVV10", "program": "dft", "known_error": "In our tests on 74 crystals, none a known magnet or with a U, 83 quadrupole couplings lay typically 10% from the measured ones, but small ones can be far off, and in four salts with nearly degenerate d orbitals Fe's Mössbauer splittings were mostly 1.6 to 3 times too large."}, "notes": ["The gradients are for atoms at rest. Vzz is the tensor's principal value of largest size. A coupling is the size of eQVzz/h, for the isotope's tabulated quadrupole moment Q (Stone, IAEA, INDC(NDS)-0833, 2021). A site's number counts its element's sites in the structure's order.", "Spin–orbit coupling is left out, which can move the gradients at and beside Gd. In our tests it moved some heavy elements' by next to nothing, and Bi's in Bi₂Se₃ by over half.", "The gradient at Gd1 and Gd2 is less sure than the known error says: in our tests on three metals, Gd's was 0.4 to 1.6 times the measured one.", "The gradients are those of the magnetic state, whose order, uneven filling of the orbitals or slight distortion can give a site a gradient or an asymmetry that the structure's symmetry forbids. Where it makes a site's atoms differ, the largest is given. An NQR line leaves out the hyperfine field of that order, which would split it.", "The remaining notes are on the crystal's structure and ground state.", "The gap in r²SCAN+rVV10 is typically 20 to 30% too narrow, by our tests.", "r²SCAN+rVV10 can choose the wrong magnetic order, or give one to a crystal that really has none."], "caution": "Some of these results are doubtful; see the notes after them.", "structure": {"cell": {"a": 3.906, "c": 7.246}, "sites": [["Gd", "1a", 0, 0, 0], ["Gd", "1b", 0.5, 0.5, 0.3192], ["O", "2c", 0.5, 0, 0.1623], ["Br", "1a", 0, 0, 0.5351], ["Cl", "1b", 0.5, 0.5, 0.8181]], "relaxed_in": "r²SCAN+rVV10", "starting_structure": "a calculated one from the Open Quantum Materials Database"}, "values": {"sites": {"Gd1": {"Vzz_1e21_V_per_m2": 12.5, "asymmetry": 0.0, "isotope": "155Gd", "quadrupole_coupling_size_MHz": 384, "highest_NQR_line_MHz": 192}, "Gd2": {"Vzz_1e21_V_per_m2": 15.6, "asymmetry": 0.0, "isotope": "155Gd", "quadrupole_coupling_size_MHz": 478, "highest_NQR_line_MHz": 239}, "O": {"Vzz_1e21_V_per_m2": 0.49, "asymmetry": 0.98, "isotope": "17O", "quadrupole_coupling_size_MHz": 0.303, "highest_NQR_line_MHz": 0.08}, "Br": {"Vzz_1e21_V_per_m2": -1.31, "asymmetry": 0.0, "isotope": "79Br", "quadrupole_coupling_size_MHz": 9.8, "highest_NQR_line_MHz": 4.9}, "Cl": {"Vzz_1e21_V_per_m2": -3.61, "asymmetry": 0.0, "Vzz_axis": "along c", "isotope": "35Cl", "quadrupole_coupling_size_MHz": 7.13, "highest_NQR_line_MHz": 3.56}}}, "ground_state": {"method": "r²SCAN+rVV10", "program": "dft", "energy_above_hull_meV_per_atom": 9, "magnetic_order": "ferrimagnetic"}, "notes_on_the_results": {"notes": ["By Löwdin's projections, Cl's p orbital along the axis of Vzz holds 1.86 electrons, and the two across it 1.82 each on average. These counts move charge from anions to cations, so they compare only between sites with like neighbours, and to about 0.03 electron. In our tests an imbalance of under 0.2 electron followed the gradient poorly.", "Where the asymmetry is near 1, Vzz's sign and axis say little.", "The remaining notes are on the crystal's structure and ground state.", "The crystal's strongest bonds, judged by their lengths, formed layers before its relaxation, and now form a three-dimensional network.", "Its opposed Gd moments are equal, as in an antiferromagnet, and it counts as ferrimagnetic only because no symmetry relates their sites."]}, "run_times": {"this_property": ["r²SCAN+rVV10 single point with electric field gradients (6 atoms, 392 k-points, spin-polarised): 61 s on 4 vCPUs (Intel Xeon).", "r²SCAN+rVV10 single point (6 atoms, 392 k-points, spin-polarised): 63 s on 4 vCPUs (Intel Xeon).", "Together these used 8.3 vCPU-minutes."]}}